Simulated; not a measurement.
{"formula": "PtGeSe", "space_group": "Pca2_1", "property": "infrared spectrum", "method": {"name": "r²SCAN, from the harmonic vibrations at Γ and the Born charges", "program": "dft", "known_error": "In our tests of r²SCAN on 200 measured infrared and Raman lines of 41 crystals, half of the frequencies were within 1.6% and nine in ten within 7%, soft ones worst, but no intensity was compared with a measurement."}, "notes": ["By symmetry, the optical modes are 9A2, seen in Raman spectra alone; and 8A1 + 8B1 + 8B2, seen in both Raman and infrared spectra.", "Only a few kinds of bond are examined in naming a mode's motion, so it may also stretch others.", "The lines are at their harmonic, transverse frequencies. Stability away from Γ wasn't calculated. Intensities are areas, averaged over directions and for a mole of the formula as it's written. A relative one has the largest as 100, and is null where symmetry forbids the line. Brackets give the direction of the field that is absorbed. Only the main shares of the kinetic energy are given.", "The values leave out spin–orbit coupling."], "structure": {"cell": {"a": 6.054, "b": 6.111, "c": 6.025}, "sites": [["Pt", "4a", -0.0095, 0.2605, 0], ["Ge", "4a", 0.1177, 0.6253, 0.1212], ["Se", "4a", 0.1166, 0.1368, 0.3886]], "relaxed_in": "r²SCAN", "starting_structure": "a measured one from the Crystallography Open Database"}, "values": {"infrared_active_lines": 24, "strongest_line_cm-1": 260, "its_intensity_km_per_mol": 160, "total_intensity_km_per_mol": 690, "highest_polar_longitudinal_frequency_cm-1": 276, "lines": [{"frequency_cm-1": 101, "symmetry": "B2 (∥ b)", "relative_intensity": 5, "raman_active": true, "kinetic_energy": "Pt 64%, Ge 20%, Se 16%"}, {"frequency_cm-1": 101, "symmetry": "A1 (∥ c)", "relative_intensity": 8, "raman_active": true, "kinetic_energy": "Pt 65%, Ge 19%, Se 16%"}, {"frequency_cm-1": 102, "symmetry": "B1 (∥ a)", "relative_intensity": 6, "raman_active": true, "kinetic_energy": "Pt 64%, Ge 18%, Se 18%"}, {"frequency_cm-1": 102, "symmetry": "A2", "relative_intensity": null, "raman_active": true, "kinetic_energy": "Pt 58%, Ge 24%, Se 19%"}, {"frequency_cm-1": 109, "symmetry": "A2", "relative_intensity": null, "raman_active": true, "kinetic_energy": "Pt 75%"}, {"frequency_cm-1": 110, "symmetry": "A2", "relative_intensity": null, "raman_active": true, "kinetic_energy": "Pt 77%"}, {"frequency_cm-1": 142, "symmetry": "B2 (∥ b)", "relative_intensity": 0, "raman_active": true, "kinetic_energy": "Pt 96%"}, {"frequency_cm-1": 142, "symmetry": "B1 (∥ a)", "relative_intensity": 0, "raman_active": true, "kinetic_energy": "Pt 95%"}, {"frequency_cm-1": 143, "symmetry": "A1 (∥ c)", "relative_intensity": 0, "raman_active": true, "kinetic_energy": "Pt 91%"}, {"frequency_cm-1": 166, "symmetry": "A2", "relative_intensity": null, "raman_active": true, "kinetic_energy": "Pt 42%, Ge 31%, Se 27%"}, {"frequency_cm-1": 169, "symmetry": "A1 (∥ c)", "relative_intensity": 28, "raman_active": true, "kinetic_energy": "Ge 35%, Se 33%, Pt 32%"}, {"frequency_cm-1": 172, "symmetry": "B1 (∥ a)", "relative_intensity": 19, "raman_active": true, "kinetic_energy": "Ge 36%, Se 32%, Pt 32%"}, {"frequency_cm-1": 172, "symmetry": "B2 (∥ b)", "relative_intensity": 17, "raman_active": true, "kinetic_energy": "Ge 35%, Se 34%, Pt 31%"}, {"frequency_cm-1": 180, "symmetry": "A1 (∥ c)", "relative_intensity": 12, "raman_active": true, "kinetic_energy": "Se 81%, Ge 16%"}, {"frequency_cm-1": 182, "symmetry": "A1 (∥ c)", "relative_intensity": 20, "raman_active": true, "kinetic_energy": "Se 69%, Ge 26%"}, {"frequency_cm-1": 187, "symmetry": "A2", "relative_intensity": null, "raman_active": true, "kinetic_energy": "Se 81%, Ge 16%"}, {"frequency_cm-1": 187, "symmetry": "B1 (∥ a)", "relative_intensity": 25, "raman_active": true, "kinetic_energy": "Se 73%, Ge 21%"}, {"frequency_cm-1": 191, "symmetry": "B2 (∥ b)", "relative_intensity": 0, "raman_active": true, "kinetic_energy": "Se 79%, Ge 18%"}, {"frequency_cm-1": 205, "symmetry": "B2 (∥ b)", "relative_intensity": 4, "raman_active": true, "kinetic_energy": "Se 81%"}, {"frequency_cm-1": 209, "symmetry": "A2", "relative_intensity": null, "raman_active": true, "kinetic_energy": "Se 85%"}, {"frequency_cm-1": 209, "symmetry": "B1 (∥ a)", "relative_intensity": 20, "raman_active": true, "kinetic_energy": "Se 84%"}, {"frequency_cm-1": 225, "symmetry": "A1 (∥ c)", "relative_intensity": 11, "raman_active": true, "kinetic_energy": "Se 50%, Ge 47%", "motion": "stretches Ge–Se"}, {"frequency_cm-1": 226, "symmetry": "A1 (∥ c)", "relative_intensity": 35, "raman_active": true, "kinetic_energy": "Ge 67%, Pt 20%", "motion": "stretches Pt–Ge"}, {"frequency_cm-1": 228, "symmetry": "B2 (∥ b)", "relative_intensity": 3, "raman_active": true, "kinetic_energy": "Ge 70%, Pt 16%", "motion": "stretches Pt–Ge"}, {"frequency_cm-1": 233, "symmetry": "B1 (∥ a)", "relative_intensity": 42, "raman_active": true, "kinetic_energy": "Ge 61%, Pt 29%", "motion": "stretches Pt–Ge"}, {"frequency_cm-1": 235, "symmetry": "A2", "relative_intensity": null, "raman_active": true, "kinetic_energy": "Ge 68%, Pt 21%", "motion": "stretches Pt–Ge"}, {"frequency_cm-1": 236, "symmetry": "A1 (∥ c)", "relative_intensity": 33, "raman_active": true, "kinetic_energy": "Ge 63%, Pt 25%", "motion": "stretches Pt–Ge"}, {"frequency_cm-1": 241, "symmetry": "B1 (∥ a)", "relative_intensity": 29, "raman_active": true, "kinetic_energy": "Se 48%, Ge 46%", "motion": "stretches Ge–Se"}, {"frequency_cm-1": 241, "symmetry": "B2 (∥ b)", "relative_intensity": 10, "raman_active": true, "kinetic_energy": "Ge 49%, Se 49%", "motion": "stretches Ge–Se"}, {"frequency_cm-1": 242, "symmetry": "A2", "relative_intensity": null, "raman_active": true, "kinetic_energy": "Se 52%, Ge 45%", "motion": "stretches Ge–Se"}, {"frequency_cm-1": 256, "symmetry": "B1 (∥ a)", "relative_intensity": 2, "raman_active": true, "kinetic_energy": "Ge 83%", "motion": "stretches Pt–Ge"}, {"frequency_cm-1": 258, "symmetry": "A2", "relative_intensity": null, "raman_active": true, "kinetic_energy": "Ge 83%", "motion": "stretches Pt–Ge"}, {"frequency_cm-1": 260, "symmetry": "B2 (∥ b)", "relative_intensity": 100, "raman_active": true, "kinetic_energy": "Ge 80%, Pt 18%", "motion": "stretches Pt–Ge"}]}, "ground_state": {"method": "r²SCAN", "program": "dft", "energy_above_hull_meV_per_atom": 0, "magnetic_order": "none"}, "notes_on_the_results": {"notes": ["The Born charges, as means over directions and each element's atoms, are −2.55 for Pt, 3.62 for Ge and −1.06 for Se. A line's dipole needn't follow from the mean Born charges, since their principal values run from −3.65 to −1.99 for Pt and from −1.46 to −0.40 for Se.", "The remaining notes are on the crystal's structure and ground state.", "At its size, the gap in r²SCAN is typically 20 to 40% too narrow, by our tests, and can be under half the real one."]}, "run_times": {"this_property": ["r²SCAN DFPT Γ-point phonons, permittivity and Born charges with their ground state (12 atoms, 96 k-points, 8×8×8 k-mesh for the density and further k-points of its own for the field's response): 3.2 min on 16 vCPUs (AMD EPYC)."]}}